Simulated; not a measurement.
{"formula": "LiMnHfS4", "space_group": "Imma", "property": "magnetic ground state among collinear orders", "method": {"name": "r²SCAN", "program": "dft", "known_error": "On insulators without a U in our tests, it told rightly whether a magnet has a net moment or is an antiferromagnet in 124 of 135, missed measured ordered moments by 0.4 μB on average, and gave an order to 9 of 22 that really have none. Its competing phases and elements may have used any of our builds. Put on one zero, their energies agreed within 0.13 meV per atom in nine of ten, but about one magnetic run in fifty ended in another state."}, "notes": ["The moments are spins alone, and a site's is that within a sphere whose radius is about 0.4 of its atom's shortest bond.", "The values with spin–orbit coupling rest on a further run, with no atom moved and the spins started along c. All the others leave it out."], "caution": "Some of these results are doubtful; see the notes after them.", "structure": {"cell": {"a": 7.116, "b": 7.296, "c": 10.816}, "sites": [["Li", "4e", 0, 0.25, 0.6391], ["Mn", "4c", 0.25, 0.25, 0.25], ["Hf", "4a", 0, 0, 0], ["S", "8h", 0, 0.0307, 0.2394], ["S", "8i", 0.2435, 0.25, 0.0007]], "relaxed_in": "r²SCAN", "starting_structure": "a calculated one from the Alexandria database"}, "values": {"magnetic_order": "antiferromagnetic", "kind_of_order_is_decided_in_this_method": true, "net_moment_μB_per_formula_unit": 0.0, "site_moments_μB": {"Mn": [3.69, -3.69]}, "with_spin_orbit": {"sizes_of_spin_moments_μB": {"Mn": 3.69}}, "without_it_on_the_same_k_points": {"sizes_of_spin_moments_μB": {"Mn": 3.69}}, "list_of_orders": [{"order": "the ground state's order (spins opposed in all of the Mn–Mn pairs at 3.56 Å, all at 6.54 Å and none at 7.29 Å)", "energy_meV_per_magnetic_atom": -29}, {"order": "spins opposed in all of the Mn–Mn pairs at 3.56 Å, half at 6.54 Å and all at 7.29 Å", "energy_meV_per_magnetic_atom": -13.5}, {"order": "parallel spins", "energy_meV_per_magnetic_atom": 0}, {"order": "spins opposed in half of the Mn–Mn pairs at 3.56 Å, half at 6.54 Å and none at 7.29 Å", "energy_meV_per_magnetic_atom": 0.6}]}, "ground_state": {"method": "r²SCAN", "program": "dft", "energy_above_hull_meV_per_atom": 26}, "notes_on_the_results": {"notes": ["By their coarse meshes of k-points, the list's energies can be several meV off.", "Spins are opposed in all of the Mn–Mn pairs at 3.56 Å. The spins form alternating (101) layers, 3.0 Å apart.", "This is the lowest state found from eight collinear starts. The list's distances and energies, per Mn, are from rougher runs with fewer k-points, on the structure relaxed from parallel spins. With the two compared states relaxed and with the full k-points, this state lies 30 meV per Mn below parallel spins. The list leaves out further states, from +0.6 up.", "Without a U, the gap in r²SCAN of a compound with moments on an open d shell can be several times too narrow."]}}